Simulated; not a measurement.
{"material": "amorphous C₈₁H₁₉ at 2.819 g/cm³", "nominal_atomic_percent": {"C": 81.0, "H": 19.0}, "how_its_cells_were_made": "Learned potentials (NEPs) cooled 6 melts of about 116 atoms (starting temperature 4000 K) at 8.8 to 140 K/ps, at the stated density. Of several coolings of each, the amorphous one of lowest energy was annealed by the learned potential PET-MAD. The amorphous ones were 6 from NEP89. VASP, in r²SCAN+rVV10 without spin, then relaxed each glass's atoms at 0 K. Springs hindered gas molecules from forming while it was hot. The density is an input. So fast a quench leaves far more dangling bonds than a real film has, and the composition may really crystallise or unmix.", "cell": "Number 5 of 6. One cell's values scatter about the glass's.", "atoms_in_the_cell": {"C": 94, "H": 22}, "structure": {"method": "A learned potential's quench, last relaxed in r²SCAN+rVV10 by our DFT code.", "cubic_cell_side_angstrom": 8.786, "positions_angstrom": {"C": [[6.92, 8.19, 0.62], [7.18, 1.95, 0.29], [0.46, 2.81, 2.72], [4.77, 2.43, 5.18], [3.99, 3.52, 5.75], [3.17, 2.46, 2.27], [8.29, 6.27, 3.95], [0.93, 6.15, 7.74], [4.09, 1.19, 5.6], [1.77, 5.71, 3.91], [1.05, 0.4, 2.08], [0.89, 4.58, 0.99], [2.78, 5.19, 2.88], [7.71, 0.71, 0.87], [2.08, 1.39, 7.29], [0.18, 3.54, 5.08], [7.56, 8.26, 5.63], [5.22, 8.22, 2.54], [2.64, 8.0, 4.92], [4.47, 7.88, 6.7], [6.65, 6.58, 7.34], [5.69, 8.45, 8.56], [4.29, 6.23, 8.36], [6.96, 4.22, 0.82], [3.68, 5.32, 7.31], [6.38, 5.04, 7.43], [6.44, 7.61, 2.06], [7.72, 1.76, 6.18], [7.76, 4.41, 5.46], [0.57, 1.44, 3.04], [0.9, 2.12, 0.38], [1.43, 2.42, 7.96], [2.84, 7.86, 3.24], [0.72, 8.6, 8.34], [7.55, 7.11, 8.53], [6.02, 1.75, 3.16], [0.39, 3.16, 1.28], [3.73, 7.21, 5.6], [4.67, 5.12, 0.56], [0.27, 7.19, 8.64], [7.14, 2.75, 6.96], [2.6, 1.67, 6.04], [4.05, 5.94, 2.72], [4.94, 0.77, 2.74], [1.77, 7.22, 3.98], [4.75, 0.39, 6.59], [5.96, 0.7, 7.41], [7.74, 3.08, 0.79], [6.25, 2.12, 7.9], [6.89, 6.59, 3.44], [4.13, 3.76, 7.22], [4.22, 7.3, 3.2], [0.05, 5.5, 1.81], [7.38, 5.26, 1.56], [3.58, 3.05, 1.18], [5.16, 3.1, 8.17], [5.77, 2.68, 4.32], [1.85, 5.39, 5.48], [4.28, 4.84, 5.19], [4.4, 2.27, 0.33], [3.34, 5.76, 5.88], [0.38, 5.26, 3.29], [2.94, 4.22, 7.93], [0.38, 6.91, 1.37], [2.1, 0.03, 7.85], [1.5, 3.95, 5.91], [2.58, 3.04, 5.45], [5.5, 5.11, 4.74], [6.35, 6.11, 2.14], [8.17, 5.9, 5.43], [0.29, 7.54, 3.75], [0.74, 6.23, 6.18], [7.13, 0.52, 6.43], [7.06, 6.85, 5.86], [0.48, 0.74, 0.7], [5.28, 7.21, 7.76], [8.6, 2.1, 5.22], [5.02, 5.56, 1.9], [2.82, 0.65, 5.01], [0.43, 7.85, 2.31], [0.69, 4.78, 8.26], [6.02, 6.51, 4.69], [6.46, 4.05, 4.39], [0.33, 3.82, 3.63], [5.8, 4.36, 8.71], [3.32, 4.35, 0.62], [4.85, 7.39, 4.57], [8.48, 8.57, 4.61], [2.55, 0.17, 2.36], [1.56, 3.83, 7.49], [2.28, 5.07, 1.4], [3.56, 1.1, 2.47], [0.1, 1.09, 4.31], [7.22, 4.06, 6.75]], "H": [[5.08, 1.67, 0.93], [1.98, 6.37, 7.84], [6.88, 4.22, 3.4], [2.49, 2.94, 4.39], [6.9, 1.15, 3.38], [2.54, 1.15, 4.12], [7.59, 0.86, 1.93], [3.81, 1.57, 8.53], [6.3, 2.43, 2.35], [2.25, 6.11, 1.07], [2.35, 8.11, 7.08], [5.19, 8.4, 4.68], [2.83, 8.71, 8.66], [3.14, 4.23, 3.22], [0.07, 0.16, 7.55], [4.83, 0.0, 0.34], [5.56, 5.05, 6.75], [7.36, 6.23, 0.34], [0.89, 7.28, 5.99], [3.52, 6.85, 0.04], [8.45, 4.53, 8.06], [2.36, 2.84, 2.87]]}}, "density": {"method": "It's an input.", "g_per_cm3": 2.82}, "pressure": {"method": "The static pressure at that density, in r²SCAN+rVV10 by our DFT code.", "known_error": "It was within 1.5 GPa of VASP's in 19 films. It depends on the quench, and isn't a prediction of a deposited film's stress.", "caution": "Some of these results are doubtful; see the notes after them.", "gpa": 20.1, "notes_on_the_results": {"caution": ["At this density the quenched network is strongly compressed, so the values below aren't those of a film that is free of stress."]}}, "thermal_conductivity": {"method": "Calculated by the harmonic theory of Allen and Feldman, in r²SCAN+rVV10 without spin, by our plane-wave PAW DFT code. That relaxed the cell's atoms again at its volume, to 0.003 eV/Å, and found its force constants by perturbation theory, at 500 eV and the k-point (¼, ¼, ¼). They were interpolated to 4×4×4 wavevectors. The long-ranged forces of the Born charges are left out in this cell, where the filled and empty levels at that k-point, which may be a defect's, lie within 0.5 eV, and the levels there are smeared by 0.05 eV. A mode's diffusivity sums its couplings to the others by the heat flux, and we gave that sum's delta function a Gaussian's standard deviation of 3 meV, which is four spacings of the lower half of the modes. The modes have Bose–Einstein statistics, and the structure is frozen at every temperature. Anharmonicity, the long free paths of sound waves, any electrons' heat and a film's interfaces are left out.", "known_error": "It failed its check, and can read far too low. For 17 films of silicon nitride, silicon and carbon at room temperature, it gave a median 0.7 of the measured value, and 0.4 to 1.0 for eight in ten. It told them apart no better than one constant does. Hydrogenated silicon came out at a third of the measured value, and a bulk diamond-like carbon at under a tenth. Three carbon films read 0.8 to 1.5 at room temperature, and 0.4 to 0.9 at 100 K.", "cautions": ["Some of these results are doubtful; see the notes after them."], "at_300_k_w_per_m_k": 2.05, "along_x_y_and_z_at_300_k_w_per_m_k": [1.75, 2.62, 1.78], "by_temperature_w_per_m_k": {"100 K": 0.441, "150 K": 0.852, "200 K": 1.28, "250 K": 1.69, "300 K": 2.05, "400 K": 2.61, "500 K": 2.99, "600 K": 3.25}, "notes_on_the_results": {"cautions": ["In this cell, halving or doubling the Gaussian changes the value at 300 K by 12%.", "In this cell, halving or doubling the Gaussian changes the value at 100 K by 40%."]}}, "run_times": ["r²SCAN+rVV10 relaxation, perturbation theory and Allen–Feldman sums in our DFT code (116 atoms): 338 s on 16 vCPUs (AMD EPYC)."]}